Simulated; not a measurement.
{"step": "CCHCH2CCCH2CH2CO* + O* → CCHCHCCCH2CH2CO* + OH*", "face": "Ru(0001)", "about": "Part of a network of reactions for the thermal atomic layer deposition of Ru on itself. The slab was cut from the crystal at rev-vdW-DF2's lattice (a = 2.711, c = 4.276 Å), and is 6.4 Å thick, with its lowest 50% of atoms held. In rev-vdW-DF2's tests of this slab with Cl, CO and an adatom, a finer k-mesh than the energies' moved an energy of adsorption by up to 0.01 eV (0.5%), a wider cell (where the site was the same) by 0.01 eV (0.6%), and more held layers by 0.07 eV (3.3%), where the percentages are of those energies' mean size.", "method": "Plane-wave PAW DFT in our DFT code. rev-vdW-DF2 made the structures and vibrations, from starts that learned potentials proposed, and r²SCAN+rVV10, optB88-vdW and RPBE are single points on those structures. optB88-vdW is close kin to rev-vdW-DF2, so their agreement shows little, and RPBE has no dispersion, so it binds large fragments too weakly. A star marks what is adsorbed. Each fragment is alone in its cell on a clean face, where a film that grows is crowded and rough. Energies are electronic, with no zero-point energy unless they say so. The slab is Ru100, with its lowest 50 atoms held, in a cell of 1.59 nm² by 22.5 Å, with a dipole correction. Its k-mesh is 2×2 shifted for structures and 3×3 shifted for energies, which are extrapolated from a Gaussian smearing of 0.2 eV. Each energy had a search for lower electronic states. rev-vdW-DF2's also tested for a magnet, and the other methods have spin only where it found one. Wavenumbers are with the slab held still, so by the reduced mass the stretch of a bond to one of its atoms is too low, by up to about half where that atom is much the lighter. Reactants and products are each at their lowest found, and apart, from runs that aren't among those timed here. Atoms count as bonded within 1.22 times the sum of their covalent radii plus 0.1 Å, and hollows of different stacking aren't told apart.", "search": "The learned potential PET-MAD began 18 scans and 40 guesses with the bonds half made, and refined the lowest, which it also tried at 24 other places. Another learned potential climbed from 32 copies of the lowest tops. DFT tried 4 of the lowest paths, and a lower one may exist. Moves between sites and conformers are taken to be faster than the step. One calculator jumped between all these structures, which is the likely cause of any warning on its trajectory's energy.", "known_errors": ["Against 15 barriers of small molecules on Ru, Rh, Ir and NiAl, derived from measurements (three are those of functionals that match molecular beams, one of them RPBE), the mean absolute error was 0.41 eV (46% of the mean size) in rev-vdW-DF2, 0.50 (55%) in r²SCAN+rVV10, 0.35 (39%) in optB88-vdW and 0.16 (18%) in RPBE. On average rev-vdW-DF2 put the 7 from the gas 0.56 eV (77%) too low, the 5 splittings on the surface 0.29 eV (31%) too low and the 3 recombinations 0.28 eV (22%) too high. In rev-vdW-DF2, 29 differences between them of over 0.2 eV (0.87 on average) were 58% off, and 86% had the right sign. So rev-vdW-DF2 missed our pass mark (0.2 eV and 25%, with differences under 50% off and 85% right in sign). RPBE met it. Trends between faces are barely tested. No measured case had a halogen, a precursor or a large ligand, or was on Mo or a silicide.", "A random 162 steps were searched again on PET-MAD alone, about three times as hard and from another seed. In rev-vdW-DF2 its top was over 0.1 eV lower (about 14% of a typical barrier) in 24, and that much higher in 11. Only 10 of the lower ones were converged saddles that lead to the products, and those were at most 0.5 eV lower.", "As a test of the program alone, VASP made r²SCAN+rVV10 single points on the same structures for 1099 steps of smaller fragments without spin. Its barriers differed from our DFT code's by a mean 0.004 eV (0.6% of their mean size), and by at most 0.03."], "outcome": "The top is a saddle that was converged on DFT's forces, with a negative curvature along its mode. DFT relaxations from its two sides gave the structures before and after it. Those could stop at 0.05 eV/Å, so either may be a shelf and no true minimum.", "top_above_the_reactants_eV": {"rev-vdW-DF2": 1.46, "r²SCAN+rVV10": 1.6, "optB88-vdW": 1.52, "RPBE": 1.52, "range": "0.14 eV, 9% of their mean size (0.14 eV without RPBE)"}, "reaction_energy_eV": {"rev-vdW-DF2": 0.52, "r²SCAN+rVV10": 0.5, "optB88-vdW": 0.66, "RPBE": 0.58, "range": "0.16 eV, 28% of their mean size (0.16 eV without RPBE)", "signs": "agree"}, "rates": {"about": "By transition-state theory, at kT/h over the highest in free energy of the top and the two sides, with no tunnelling, diffusion or count of equivalent paths. Where two fragments meet, a constant is per site, and is to be multiplied by both coverages. The adsorbate's atoms vibrate harmonically on a rigid slab, with imaginary modes and those under 50 cm⁻¹ raised to that, which understates the entropy of what is loosely bound.", "°C": [200, 300, 400], "forward": {"rev-vdW-DF2_zero_point_change_to_the_top_eV": -0.18, "rev-vdW-DF2_prefactor_over_the_top_at_300_°C_per_s": "1.1e+13", "log10_rate_constant_per_s": {"rev-vdW-DF2": [-0.8, 1.7, 3.4], "r²SCAN+rVV10": [-2.2, 0.5, 2.5], "optB88-vdW": [-1.3, 1.2, 3.1], "RPBE": [-1.3, 1.2, 3.1], "range": [1.4, 1.2, 0.9], "range_without_RPBE": [1.4, 1.2, 0.9]}}, "backward": {"rev-vdW-DF2_zero_point_change_to_the_top_eV": -0.09, "rev-vdW-DF2_prefactor_over_the_top_at_300_°C_per_s": "2.5e+12", "log10_rate_constant_per_s": {"rev-vdW-DF2": [3.3, 4.9, 6.0], "r²SCAN+rVV10": [1.7, 3.6, 4.9], "optB88-vdW": [4.3, 5.7, 6.7], "RPBE": [3.4, 5.0, 6.1], "range": [2.6, 2.1, 1.8], "range_without_RPBE": [2.6, 2.1, 1.8]}}}, "in_rev-vdW-DF2": {"apart": {"CCHCH2CCCH2CH2CO*": "C to 3 Ru; C to 1 Ru (×2); C to 2 Ru (×2); O to 1 Ru", "O*": "O to 3 Ru", "CCHCHCCCH2CH2CO*": "C to 3 Ru (×3); C to 1 Ru (×3); O to 1 Ru", "OH*": "O to 3 Ru"}, "along_the_path": {"before": {"eV_against_the_top_on_the_structures_mesh": -1.13, "parting_C4–H6_Å": 1.1, "forming_H6–O17_Å": 2.33, "bonded": "C to 3 Ru; C to 1 Ru (×2); C to 2 Ru (×2); O to 1 Ru; O to 3 Ru"}, "top": {"eV_against_the_top_on_the_structures_mesh": 0.0, "parting_C4–H6_Å": 1.46, "forming_H6–O17_Å": 1.19, "bonded": "C to 3 Ru; C to 1 Ru (×2); C to 2 Ru (×2); O to 1 Ru; O to 3 Ru"}, "after": {"eV_against_the_top_on_the_structures_mesh": -0.5, "parting_C4–H6_Å": 2.85, "forming_H6–O17_Å": 0.97, "bonded": "C to 3 Ru; C to 2 Ru (×2); C to 1 Ru; O to 1 Ru; O to 3 Ru"}}, "at_the_top": {"bonds_to_the_slab_Å": {"C1–Ru(s)": [1.98, 2.04, 2.06], "C2–Ru(s)": [2.43], "C7–Ru(s)": [2.13, 2.14], "C8–Ru(s)": [2.02, 2.35], "C15–Ru(s)": [2.0], "O16–Ru(s)": [2.14], "O17–Ru(s)": [2.06, 2.11, 2.29]}, "own_bonds_Å": {"C1–C2": 1.43, "C2–C4": 1.45, "C4–C7": 1.47, "C7–C8": 1.39, "C8–C9": 1.51, "C9–C12": 1.53, "C12–C15": 1.51, "C15–O16": 1.27, "H6–O17": 1.19}, "bader_charge_e": -1.9, "bader_charges_e": {"C1": -0.49, "C2": -0.06, "C4": -0.12, "C7": -0.27, "C8": -0.25, "C9": 0.06, "C12": 0.03, "C15": 0.59, "O16": -1.07, "O17": -0.94}, "work_function_eV": {"clean": 5.29, "with_it": 4.67}, "d_band_centre_of_the_bonded_atoms_when_clean_eV": -1.46, "largest_move_of_a_slab_atom_Å": 0.19, "wavenumbers_cm-1": "1468i 82 121 160 191 208 228 274 285 333 343 356 364 381 430 449 488 511 547 556 585 638 703 765 786 861 884 927 972 1004 1028 1062 1113 1133 1144 1188 1259 1275 1286 1304 1336 1360 1380 1416 1419 2911 2921 2960 2971 2979 3059", "structure_Å": "C1 0.00 0.00 1.30; C2 0.93 -0.23 2.35; H3 0.89 -1.12 2.98; C4 1.74 0.92 2.72; H5 1.88 1.15 3.79; H6 3.13 0.66 2.33; C7 1.52 2.00 1.74; C8 0.87 3.23 1.79; C9 0.20 3.84 2.99; H10 0.72 3.50 3.91; H11 0.30 4.93 2.94; C12 -1.29 3.49 3.12; H13 -1.74 3.98 4.00; H14 -1.41 2.40 3.26; C15 -2.13 3.84 1.91; O16 -3.38 3.92 2.07; O17 4.01 0.74 1.55; Ru(s) -1.38 -0.73 0.08; Ru(s) 1.44 -0.75 0.03; Ru(s) 0.07 1.71 0.19; Ru(s) 2.82 1.68 0.09; Ru(s) 1.37 4.07 0.02; Ru(s) -1.36 4.05 0.07; Ru(s) -4.03 4.04 0.04; Ru(s) 4.11 -0.65 0.04; Ru(s) 5.45 1.68 0.03"}}, "notes": ["Whatever has over nine atoms other than H is in a wider cell than the rest. Each energy is taken against its own cell's clean slab."], "run_times": ["a search for a fragment's poses with the learned potential PET-MAD (116 atoms): 696 s on 16 vCPUs (Intel Xeon).", "a search for a step's saddles with the learned potential PET-MAD (117 atoms): 1,854 s on 16 vCPUs (AMD EPYC).", "rev-vdW-DF2 search for a saddle and its ends in our DFT code, with the learned potential PET-MAD choosing the steps, 2 runs (117 atoms): 1,062 to 1,622 s each on 16 vCPUs (AMD EPYC, Intel Xeon).", "rev-vdW-DF2 relaxation of a slab in our DFT code (100 atoms): 82 s on 16 vCPUs (AMD EPYC).", "rev-vdW-DF2 single point on a slab in our DFT code, with a search for lower electronic states, 3 runs (100 to 117 atoms): 38 to 1,058 s each on 16 vCPUs (AMD EPYC, Intel Xeon).", "r²SCAN+rVV10 single point on a slab in our DFT code, with a search for lower electronic states, 2 runs (100 to 117 atoms): 295 to 381 s each on 16 vCPUs (AMD EPYC).", "optB88-vdW single point on a slab in our DFT code, with a search for lower electronic states, 2 runs (100 to 117 atoms): 97 to 287 s each on 16 vCPUs (AMD EPYC, Intel Xeon).", "RPBE single point on a slab in our DFT code, with a search for lower electronic states, 2 runs (100 to 117 atoms): 71 to 220 s each on 16 vCPUs (AMD EPYC, Intel Xeon).", "searches for saddles and their ends with a learned potential, and not DFT (117 atoms): 22 s on one shared H100.", "rev-vdW-DF2 force constants of an adsorbate by finite differences in our DFT code, 3 runs (117 atoms): 1,219 to 6,229 s each on 16 vCPUs (AMD EPYC, Intel Xeon)."]}